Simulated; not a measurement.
{"molecule": "PtBr4", "what": "The cross section and rate for the ionisation of platinum tetrabromide by electrons, with its polarisability, in the gas", "formula": "Br4Pt", "about": "Each species is calculated as one molecule in vacuum, in its lowest form found. Molecules are chosen to fill series, and some have never been made.", "series": ["The ions of MBr4, in the gas", "The ions of PtX4, in the gas", "The ions of PtBrₙ, in the gas"], "method": {"structure": "The lowest form found of the neutral, a triplet, from starts that the learned potential OrbMol-v2 proposed. It was relaxed in ωB97X-D3(BJ), in PySCF.", "cross_section": "The binary-encounter-Bethe (BEB) model of Kim and Rudd (Phys. Rev. A 50, 3954), a formula with no fitted constant, on the binding and kinetic energies of Hartree–Fock orbitals from PySCF 2.15.1. Those are in def2-TZVP. The level with the largest share (94%) of the orbital that ωB97X-D3(BJ)'s ion lacks is moved to ωB97M-V's vertical ionisation energy, as is any that lies above that, and the others keep Hartree–Fock's energies, which are often too deep. The rates depend strongly on those levels, so they're rougher than the peak. It's the total over all the ions that a collision gives, but leaves out excitation followed by autoionisation. Orbitals of like energies are listed together. Atoms beyond Ne have that basis uncontracted, and SBKJC core potentials, after Huo and Kim (Chem. Phys. Lett. 319, 576). Ionisation from those cores is left out.", "on_G₀W₀'s_levels": "The same sum, on ωB97X-D3(BJ)'s orbitals in that basis, with their binding energies from PySCF's G₀W₀ (density-fitted, by analytic continuation), and with no level moved. Each estimates a band of the photoelectron spectrum, without spin–orbit coupling, though beyond about 20 eV a real band often breaks up into satellites. Levels that DFT puts deeper than 40 eV only keep DFT's energies, and are marked so. A level's make-up is Löwdin's, in the free atoms' orbitals. Each spin has levels of its own, which only roughly stand for the ion's multiplets.", "dipole_and_polarisability": "ωB97M-V without its VV10 term, in PySCF, with all electrons in x2c-TZVPPall and diffuse functions. The polarisability is the electronic part alone, from the dipole in small static fields."}, "checks_against_measurements": ["On 1 measured peak cross section of a transition metal's compound, BEB on Hartree–Fock's levels is off by 0.30 Å² (2.0%), but that is too few to judge. BEB on G₀W₀'s levels is off by 9.7%.", "The rates, and the cross sections away from the peak, aren't checked.", "On 23 measured first photoelectron bands of transition metals' compounds (mostly closed shells), G₀W₀ is off by a mean of 0.25 eV (2.6%) and at most 0.7 eV, which passes the limit of 5% that was set beforehand. Their deeper levels aren't checked.", "On 16 measured polarisabilities (of hydrides, halides, three metallocenes and OsO4), ωB97M-V is off by a mean of 0.31 Å³ (3.6%), which passes the limit of 6% that was set beforehand, as do its trends. It had no case like this one, so this counts as unchecked."], "doubts": ["Some of these results are doubtful; see the notes after them."], "vertical_ionisation_energy_eV": {"ωB97M-V": 9.64, "PBE0-D3(BJ)": 9.65, "r²SCAN-D4": 9.38, "B2GP-PLYP-D3(BJ)": 9.91, "CCSD(T)": 9.87}, "Hartree–Fock_orbitals_[binding_eV,kinetic_eV,electrons]": [[9.9, 18.4, 1, "moved to the ionisation energy"], [10.8, 21.2, 2], [11.4, 20.6, 4], [11.5, 15.5, 1], [11.9, 31.9, 1], [12.1, 25.1, 2], [12.3, 28.7, 1], [12.4, 19.3, 1], [13.1, 30.3, 2], [13.3, 19.0, 4], [13.4, 17.0, 1], [14.3, 37.5, 1], [14.7, 32.9, 1], [16.3, 35.6, 1], [17.4, 43.0, 2], [17.9, 51.4, 2], [18.6, 60.5, 3], [28.0, 14.2, 2], [28.5, 14.7, 3], [28.8, 15.9, 1], [29.3, 13.2, 2], [74.3, 64.6, 3], [77.5, 64.3, 3], [126.2, 49.3, 2]], "BEB_cross_section_Å²": {"10 eV": 0.0338, "12 eV": 0.566, "15 eV": 3.33, "20 eV": 8.15, "30 eV": 14.2, "50 eV": 18.8, "70 eV": 19.4, "100 eV": 18.5, "200 eV": 14.3, "500 eV": 8.2, "1000 eV": 4.93}, "its_peak": {"eV": 67, "Å²": 19.4}, "BEB_rate_coefficient_for_Maxwellian_electrons_m³_per_s": {"kT = 2 eV": {"value": 4.7e-16, "with_the_methods'_highest_and_lowest_ionisation_energies": [4.5e-16, 4.9e-16]}, "kT = 3 eV": {"value": 4.2e-15, "with_the_methods'_highest_and_lowest_ionisation_energies": [4.1e-15, 4.3e-15]}, "kT = 5 eV": {"value": 2.8e-14, "with_the_methods'_highest_and_lowest_ionisation_energies": [2.8e-14, 2.8e-14]}, "kT = 10 eV": {"value": 1.4e-13, "with_the_methods'_highest_and_lowest_ionisation_energies": [1.4e-13, 1.4e-13]}}, "on_G₀W₀'s_levels": {"G₀W₀_levels_[binding_eV,kinetic_eV,electrons,make-up]": [[9.7, 19.0, 1, "100% Br 4p"], [9.9, 21.4, 2, "100% Br 4p"], [10.1, 38.1, 1, "70% Br 4p, 30% Pt 5d"], [10.5, 33.9, 3, "79% Br 4p, 21% Pt 5d"], [10.6, 20.6, 4, "99% Br 4p"], [10.9, 16.0, 1, "97% Br 4p"], [11.1, 19.5, 1, "100% Br 4p"], [11.4, 49.8, 1, "67% Pt 5d"], [11.9, 49.3, 1, "64% Pt 5d"], [12.0, 17.0, 1, "99% Br 4p"], [12.3, 19.2, 4, "97% Br 4p"], [12.3, 39.0, 2, "60% Pt 5d, 39% Br 4p"], [13.8, 52.3, 2, "81% Pt 5d"], [14.2, 43.0, 1, "70% Pt 5d, 30% Br 4p"], [14.5, 38.5, 1, "50% Pt 5d, 43% Br 4p"], [14.6, 45.2, 1, "73% Pt 5d, 27% Br 4p"], [14.7, 30.8, 2, "56% Br 4p, 29% Pt 5d"], [14.9, 40.1, 1, "52% Pt 5d, 40% Br 4p"], [24.1, 14.4, 4, "99% Br 4s"], [24.1, 16.0, 2, "90% Br 4s"], [24.8, 13.2, 2, "80% Br 4s"], [66.4, 64.8, 4, "100% Pt 5p", "DFT's"], [67.3, 64.7, 2, "99% Pt 5p", "DFT's"], [112.7, 50.3, 2, "99% Pt 5s", "DFT's"]], "BEB_cross_section_Å²": {"10 eV": 0.0367, "12 eV": 1.52, "15 eV": 5.45, "20 eV": 11.4, "30 eV": 18.4, "50 eV": 23.2, "70 eV": 23.5, "100 eV": 22.1, "200 eV": 16.8, "500 eV": 9.58, "1000 eV": 5.73}, "its_peak": {"eV": 62, "Å²": 23.6}, "BEB_rate_coefficient_for_Maxwellian_electrons_m³_per_s": {"kT = 2 eV": 8.4e-16, "kT = 3 eV": 6.7e-15, "kT = 5 eV": 4.1e-14, "kT = 10 eV": 1.9e-13}, "agreement": "Its first level, at 9.73 eV, is 1% above ωB97M-V's vertical ionisation energy without its spin–orbit shift. Its peak is 22% above that on Hartree–Fock's levels, and its rate at kT = 3 eV is 61% above theirs."}, "in_ωB97M-V": {"dipole_moment_D": 0.01, "mean_polarisability_Å³": 40.0}, "atoms_in_ωB97X-D3(BJ)_Å": "Pt 0.000 0.000 0.000; Br 0.512 -0.576 -2.224; Br 2.026 1.189 0.155; Br -0.515 0.577 2.223; Br -2.023 -1.192 -0.159", "notes_on_the_results": {"doubts": ["The singlet of PtBr4 lies too close to its triplet to be sure of its spin."]}, "run_times": ["ωB97X-D3(BJ) relaxations of a neutral species, with its vibrations, and its single points in four functionals and with spin–orbit coupling, and its ions at that structure, its Hartree–Fock orbitals and its dipole in small fields, in PySCF (5 atoms): 3,340 s on 8 vCPUs (AMD EPYC).", "ωB97X-D3(BJ) single points of a neutral and its cation, with the neutral's Hartree–Fock orbitals and G0W0 levels, in PySCF (5 atoms): 673 s on 8 vCPUs (AMD EPYC)."]}